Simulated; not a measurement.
{"formula": "Nb5Cu", "space_group": "P4/mmm", "property": "Bader charges", "method": {"name": "r²SCAN, with Bader's analysis of the density", "program": "our DFT code", "known_error": "In our tests on over 100 crystals, our DFT code's and VASP's mean charges of an element differed by 0.01 e in the median, and by about 0.3 e at most, in perchlorates, where our DFT code's match a calculation with all the electrons."}, "notes": ["Sites are numbered by element in the order of the structure's list, and are given only where an element's atoms differ by 0.05 e or more.", "A Bader charge is not an oxidation state: in a salt it's usually smaller, and in an alloy it also counts how the atoms share the space.", "Our own script averages the atoms' charges, and gives any maximum of the density on a bond between two like atoms of a non-metal or metalloid to those atoms.", "Electrons between the atoms, as in an electride, count as an atom's unless the density has a maximum there."], "structure": {"cell": {"a": 3.329, "c": 9.186}, "sites": [["Nb", "1a", 0, 0, 0], ["Nb", "2g", 0, 0, 0.3472], ["Nb", "2h", 0.5, 0.5, 0.1773], ["Cu", "1d", 0.5, 0.5, 0.5]], "relaxed_in": "r²SCAN", "starting_structure": "a calculated one from the Alexandria database"}, "values": {"mean_charges_e": {"Nb": 0.18, "Cu": -0.89}, "charges_of_unlike_sites_e": {"Nb1": 0.08, "Nb2": 0.35, "Nb3": 0.06}, "mean_basin_volumes_Å3": {"Nb": 17.3, "Cu": 15.5}}, "ground_state": {"method": "r²SCAN", "program": "our DFT code", "energy_above_hull_meV_per_atom": 50, "magnetic_order": "none"}, "run_times": {"this_property": ["Our DFT code, r²SCAN single point with Bader charges (6 atoms, 864 k-points): 19 s on 4 vCPUs (AMD EPYC)."]}}